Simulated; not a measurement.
{"formula": "Na2LaNpS4", "space_group": "P2/m", "property": "electric field gradients and quadrupole couplings", "method": {"name": "r²SCAN", "program": "dft", "known_error": "In our tests on 74 crystals, none a known magnet or with a U, 83 quadrupole couplings lay typically 10% from the measured ones, but small ones can be far off, and in four salts with nearly degenerate d orbitals Fe's Mössbauer splittings were mostly 1.6 to 3 times too large."}, "notes": ["The gradients are for atoms at rest. Vzz is the tensor's principal value of largest size. A coupling is the size of eQVzz/h, for the isotope's tabulated quadrupole moment Q (Stone, IAEA, INDC(NDS)-0833, 2021). A site's number counts its element's sites in the structure's order.", "Spin–orbit coupling is left out, which can move the gradients at and beside Np. In our tests it moved some heavy elements' by next to nothing, and Bi's in Bi₂Se₃ by over half.", "The gradients are those of the magnetic state, whose order, uneven filling of the orbitals or slight distortion can give a site a gradient or an asymmetry that the structure's symmetry forbids. Where it makes a site's atoms differ, the largest is given. An NQR line leaves out the hyperfine field of that order, which would split it.", "The remaining notes are on the crystal's structure and ground state.", "A partly filled 5f shell has several states in r²SCAN, and a calculation can end in one that is up to 0.1 eV per atom above the lowest, with another gap and another ranking of the magnetic orders.", "The ground state's moments on neptunium are the spins alone, without the orbital moments that spin–orbit coupling brings. The real moments on neptunium, and their order, may be quite different, or they may vanish.", "r²SCAN puts the filled 5f levels of neptunium too high and the empty ones too low, so the real gap may be much wider than r²SCAN's.", "r²SCAN can choose the wrong magnetic order, or give one to a crystal that really has none."], "structure": {"cell": {"a": 7.034, "b": 4.165, "c": 7.218, "beta": 109.99}, "sites": [["Na", "1a", 0, 0, 0], ["Na", "1f", 0, 0.5, 0.5], ["La", "1e", 0.5, 0.5, 0], ["Np", "1g", 0.5, 0, 0.5], ["S", "2m", 0.2641, 0, 0.7489], ["S", "2n", 0.2671, 0.5, 0.2611]], "relaxed_in": "r²SCAN", "starting_structure": "a calculated one from the Alexandria database"}, "values": {"sites": {"Na1": {"Vzz_1e21_V_per_m2": -0.049, "asymmetry": 0.0, "Vzz_axis": "at 45° to its shortest bond (to S)", "isotope": "23Na", "quadrupole_coupling_size_MHz": 0.122, "highest_NQR_line_MHz": 0.061}, "Na2": {"Vzz_1e21_V_per_m2": 0.048, "asymmetry": 0.35, "Vzz_axis": "at 54° to its shortest bond (to S)", "isotope": "23Na", "quadrupole_coupling_size_MHz": 0.122, "highest_NQR_line_MHz": 0.062}, "La": {"Vzz_1e21_V_per_m2": 5.36, "asymmetry": 0.23, "isotope": "139La", "quadrupole_coupling_size_MHz": 26.7, "highest_NQR_line_MHz": 5.7}, "Np": {"Vzz_1e21_V_per_m2": null}, "S1": {"Vzz_1e21_V_per_m2": 0.83, "asymmetry": 0.54, "isotope": "33S", "quadrupole_coupling_size_MHz": 1.4, "highest_NQR_line_MHz": 0.733}, "S2": {"Vzz_1e21_V_per_m2": -0.75, "asymmetry": 0.41, "isotope": "33S", "quadrupole_coupling_size_MHz": 1.26, "highest_NQR_line_MHz": 0.649}}}, "ground_state": {"method": "r²SCAN", "program": "dft", "energy_above_hull_meV_per_atom": null, "magnetic_order": "antiferromagnetic"}, "notes_on_the_results": {"notes": ["In 10²¹ V/m², Vzz comes out as +14.5 (asymmetry 0.08) at Np. That isn't given as a value, since the f shell may be partly filled, and this calculation can't be relied on for which of its orbitals are filled.", "The remaining notes are on the crystal's structure and ground state.", "The gap can differ in other magnetic orders that lie close in energy.", "The f electrons can settle in several states here, and a plain start needn't reach the lowest. So after a first relaxation and search of the magnetic orders, the DFT code searched for it, on coarse settings and with no symmetry imposed. The r²SCAN structure and order were then found again, starting from that search's orbitals. A lower state may still exist, as in a larger cell. The crystal isn't compared with competing phases, since their orbitals weren't searched in that way. The ground state wasn't run with spin–orbit coupling."]}, "run_times": {"this_property": ["r²SCAN single point with electric field gradients (16 atoms, 120 k-points, spin-polarised): 3.2 min on 4 vCPUs (Intel Xeon)."]}}